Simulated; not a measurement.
{"series": "Responses to fields and strains: AlN with 4 Mg on cation sites and 4 Zr on cation sites, in a cell of 48 formula units, as a film", "what_changes": "the strain", "about": "These values are gathered from the members' own records, and the series may have further members that aren't given here. A pair of members is compared in the methods that have both. The methods disagree on it if two put it in opposite orders, each by more than any stated margin, and it's otherwise too close to tell if one is within that margin. Signs are counted likewise. A percentage is null where the mean size is within the margin. Agreement between methods doesn't show that they're right.", "quantities": [{"quantity": "the wurtzite phase's static permittivity along c", "methods_and_checks": ["DFT, for one domain at 0 K, from structures that the learned potential PET-MAD proposed. Each functional has its own relaxations. Against measurements, the static permittivity of stress-free cells in r²SCAN+rVV10 had errors of −35 to +15% (9 values) in AlN and its alloys."], "members": [{"member": "-3%", "r²SCAN+rVV10": 10.3, "r²SCAN": 10.35, "PBEsol": 11.03, "LDA": 10.77}, {"member": "-2%", "r²SCAN+rVV10": 10.54, "r²SCAN": 10.58, "PBEsol": 11.29, "LDA": 11.02}, {"member": "-1%", "r²SCAN+rVV10": 10.82, "r²SCAN": 10.86, "PBEsol": 11.61, "LDA": 11.33}, {"member": "0%", "r²SCAN+rVV10": 11.14, "r²SCAN": 11.17, "PBEsol": 11.98, "LDA": 11.68}, {"member": "1%", "r²SCAN+rVV10": 11.5, "r²SCAN": 11.52, "PBEsol": 12.41, "LDA": 12.11}, {"member": "2%", "r²SCAN+rVV10": 11.93, "r²SCAN": 11.92, "PBEsol": 12.93, "LDA": 12.63}, {"member": "3%", "r²SCAN+rVV10": 12.45, "r²SCAN": 12.4, "PBEsol": 13.6, "LDA": 13.31}], "agreement": {"margin": 0.05, "all methods": {"on_each_member's_sign": {"agree": 7, "disagree": 0}, "on_each_pair's_order": {"agree": 21, "disagree": 0}}, "r²SCAN against r²SCAN+rVV10": {"on_each_member's_sign": {"agree": 7, "disagree": 0}, "on_each_pair's_order": {"agree": 21, "disagree": 0}, "mean_difference": 0.0171, "mean_absolute_difference_as_percent_of_the_mean_size": 0.3, "mean_absolute_difference_in_changes_between_members_as_percent_of_their_mean_size": 4.2}, "PBEsol against r²SCAN+rVV10": {"on_each_member's_sign": {"agree": 7, "disagree": 0}, "on_each_pair's_order": {"agree": 21, "disagree": 0}, "mean_difference": 0.881, "mean_absolute_difference_as_percent_of_the_mean_size": 7.8, "mean_absolute_difference_in_changes_between_members_as_percent_of_their_mean_size": 19.0}, "LDA against r²SCAN+rVV10": {"on_each_member's_sign": {"agree": 7, "disagree": 0}, "on_each_pair's_order": {"agree": 21, "disagree": 0}, "mean_difference": 0.596, "mean_absolute_difference_as_percent_of_the_mean_size": 5.3, "mean_absolute_difference_in_changes_between_members_as_percent_of_their_mean_size": 17.3}}}, {"quantity": "the wurtzite phase's e33, in C/m²", "methods_and_checks": ["DFT, for one domain at 0 K, from structures that the learned potential PET-MAD proposed. Each functional has its own relaxations. Against measurements, the constants e of stress-free cells in r²SCAN+rVV10 had errors of −13 to +24% (14 values) in AlN and its alloys."], "members": [{"member": "-3%", "r²SCAN+rVV10": 1.29, "r²SCAN": 1.25, "PBEsol": 1.36, "LDA": 1.43}, {"member": "-2%", "r²SCAN+rVV10": 1.48, "r²SCAN": 1.43, "PBEsol": 1.56, "LDA": 1.63}, {"member": "-1%", "r²SCAN+rVV10": 1.69, "r²SCAN": 1.64, "PBEsol": 1.77, "LDA": 1.85}, {"member": "0%", "r²SCAN+rVV10": 1.92, "r²SCAN": 1.86, "PBEsol": 2.01, "LDA": 2.1}, {"member": "1%", "r²SCAN+rVV10": 2.16, "r²SCAN": 2.1, "PBEsol": 2.28, "LDA": 2.38}, {"member": "2%", "r²SCAN+rVV10": 2.44, "r²SCAN": 2.37, "PBEsol": 2.6, "LDA": 2.7}, {"member": "3%", "r²SCAN+rVV10": 2.78, "r²SCAN": 2.68, "PBEsol": 2.97, "LDA": 3.09}], "agreement": {"margin": 0.015, "all methods": {"on_each_member's_sign": {"agree": 7, "disagree": 0}, "on_each_pair's_order": {"agree": 21, "disagree": 0}}, "r²SCAN against r²SCAN+rVV10": {"on_each_member's_sign": {"agree": 7, "disagree": 0}, "on_each_pair's_order": {"agree": 21, "disagree": 0}, "mean_difference": -0.0614, "mean_absolute_difference_as_percent_of_the_mean_size": 3.1, "mean_absolute_difference_in_changes_between_members_as_percent_of_their_mean_size": 3.4}, "PBEsol against r²SCAN+rVV10": {"on_each_member's_sign": {"agree": 7, "disagree": 0}, "on_each_pair's_order": {"agree": 21, "disagree": 0}, "mean_difference": 0.113, "mean_absolute_difference_as_percent_of_the_mean_size": 5.7, "mean_absolute_difference_in_changes_between_members_as_percent_of_their_mean_size": 8.2}, "LDA against r²SCAN+rVV10": {"on_each_member's_sign": {"agree": 7, "disagree": 0}, "on_each_pair's_order": {"agree": 21, "disagree": 0}, "mean_difference": 0.203, "mean_absolute_difference_as_percent_of_the_mean_size": 10.3, "mean_absolute_difference_in_changes_between_members_as_percent_of_their_mean_size": 11.5}}}, {"quantity": "the wurtzite phase's d33 with its plane clamped, in pm/V", "methods_and_checks": ["DFT, for one domain at 0 K, from structures that the learned potential PET-MAD proposed. Each functional has its own relaxations. Against measurements, the constants d of stress-free cells in r²SCAN+rVV10 had errors of −22 to +28% (9 values) in AlN and its alloys."], "members": [{"member": "-3%", "r²SCAN+rVV10": 3.36, "r²SCAN": 3.25, "PBEsol": 3.81, "LDA": 3.84}, {"member": "-2%", "r²SCAN+rVV10": 4.14, "r²SCAN": 4.02, "PBEsol": 4.71, "LDA": 4.73}, {"member": "-1%", "r²SCAN+rVV10": 5.11, "r²SCAN": 4.95, "PBEsol": 5.83, "LDA": 5.85}, {"member": "0%", "r²SCAN+rVV10": 6.31, "r²SCAN": 6.11, "PBEsol": 7.27, "LDA": 7.28}, {"member": "1%", "r²SCAN+rVV10": 7.84, "r²SCAN": 7.58, "PBEsol": 9.16, "LDA": 9.17}, {"member": "2%", "r²SCAN+rVV10": 9.89, "r²SCAN": 9.53, "PBEsol": 11.78, "LDA": 11.82}, {"member": "3%", "r²SCAN+rVV10": 12.91, "r²SCAN": 12.29, "PBEsol": 15.81, "LDA": 15.98}], "agreement": {"margin": 0.05, "all methods": {"on_each_member's_sign": {"agree": 7, "disagree": 0}, "on_each_pair's_order": {"agree": 21, "disagree": 0}}, "r²SCAN against r²SCAN+rVV10": {"on_each_member's_sign": {"agree": 7, "disagree": 0}, "on_each_pair's_order": {"agree": 21, "disagree": 0}, "mean_difference": -0.261, "mean_absolute_difference_as_percent_of_the_mean_size": 3.7, "mean_absolute_difference_in_changes_between_members_as_percent_of_their_mean_size": 4.9}, "PBEsol against r²SCAN+rVV10": {"on_each_member's_sign": {"agree": 7, "disagree": 0}, "on_each_pair's_order": {"agree": 21, "disagree": 0}, "mean_difference": 1.26, "mean_absolute_difference_as_percent_of_the_mean_size": 17.8, "mean_absolute_difference_in_changes_between_members_as_percent_of_their_mean_size": 24.7}, "LDA against r²SCAN+rVV10": {"on_each_member's_sign": {"agree": 7, "disagree": 0}, "on_each_pair's_order": {"agree": 21, "disagree": 0}, "mean_difference": 1.3, "mean_absolute_difference_as_percent_of_the_mean_size": 18.4, "mean_absolute_difference_in_changes_between_members_as_percent_of_their_mean_size": 25.7}}}, {"quantity": "the wurtzite phase's thickness coupling kt², in %", "methods_and_checks": ["DFT, for one domain at 0 K, from structures that the learned potential PET-MAD proposed. Each functional has its own relaxations. Against measurements, the coupling of stress-free cells in r²SCAN+rVV10 had errors of −4 to +94% (7 values) in AlN and its alloys."], "members": [{"member": "-3%", "r²SCAN+rVV10": 4.6, "r²SCAN": 4.2, "PBEsol": 5.0, "LDA": 5.5}, {"member": "-2%", "r²SCAN+rVV10": 6.2, "r²SCAN": 5.8, "PBEsol": 6.8, "LDA": 7.3}, {"member": "-1%", "r²SCAN+rVV10": 8.3, "r²SCAN": 7.8, "PBEsol": 9.1, "LDA": 9.7}, {"member": "0%", "r²SCAN+rVV10": 10.9, "r²SCAN": 10.3, "PBEsol": 12.1, "LDA": 12.9}, {"member": "1%", "r²SCAN+rVV10": 14.3, "r²SCAN": 13.5, "PBEsol": 16.0, "LDA": 16.9}, {"member": "2%", "r²SCAN+rVV10": 18.6, "r²SCAN": 17.6, "PBEsol": 21.1, "LDA": 22.2}, {"member": "3%", "r²SCAN+rVV10": 24.5, "r²SCAN": 23.1, "PBEsol": 28.1, "LDA": 29.5}], "agreement": {"margin": 0.15, "all methods": {"on_each_member's_sign": {"agree": 7, "disagree": 0}, "on_each_pair's_order": {"agree": 21, "disagree": 0}}, "r²SCAN against r²SCAN+rVV10": {"on_each_member's_sign": {"agree": 7, "disagree": 0}, "on_each_pair's_order": {"agree": 21, "disagree": 0}, "mean_difference": -0.729, "mean_absolute_difference_as_percent_of_the_mean_size": 5.8, "mean_absolute_difference_in_changes_between_members_as_percent_of_their_mean_size": 5.0}, "PBEsol against r²SCAN+rVV10": {"on_each_member's_sign": {"agree": 7, "disagree": 0}, "on_each_pair's_order": {"agree": 21, "disagree": 0}, "mean_difference": 1.54, "mean_absolute_difference_as_percent_of_the_mean_size": 12.4, "mean_absolute_difference_in_changes_between_members_as_percent_of_their_mean_size": 15.8}, "LDA against r²SCAN+rVV10": {"on_each_member's_sign": {"agree": 7, "disagree": 0}, "on_each_pair's_order": {"agree": 21, "disagree": 0}, "mean_difference": 2.37, "mean_absolute_difference_as_percent_of_the_mean_size": 19.0, "mean_absolute_difference_in_changes_between_members_as_percent_of_their_mean_size": 20.4}}}, {"quantity": "the wurtzite phase's C33, in GPa", "methods_and_checks": ["DFT, for one domain at 0 K, from structures that the learned potential PET-MAD proposed. Each functional has its own relaxations. Against measurements, the stiffness of stress-free cells in r²SCAN+rVV10 had errors of −16 to +14% (19 values) in AlN and its alloys."], "members": [{"member": "-3%", "r²SCAN+rVV10": 385.0, "r²SCAN": 384.0, "PBEsol": 357.0, "LDA": 373.0}, {"member": "-2%", "r²SCAN+rVV10": 358.0, "r²SCAN": 357.0, "PBEsol": 330.0, "LDA": 345.0}, {"member": "-1%", "r²SCAN+rVV10": 331.0, "r²SCAN": 331.0, "PBEsol": 304.0, "LDA": 317.0}, {"member": "0%", "r²SCAN+rVV10": 304.0, "r²SCAN": 304.0, "PBEsol": 277.0, "LDA": 288.0}, {"member": "1%", "r²SCAN+rVV10": 276.0, "r²SCAN": 277.0, "PBEsol": 249.0, "LDA": 259.0}, {"member": "2%", "r²SCAN+rVV10": 247.0, "r²SCAN": 249.0, "PBEsol": 220.0, "LDA": 228.0}, {"member": "3%", "r²SCAN+rVV10": 215.0, "r²SCAN": 218.0, "PBEsol": 188.0, "LDA": 193.0}], "agreement": {"margin": 1.5, "all methods": {"on_each_member's_sign": {"agree": 7, "disagree": 0}, "on_each_pair's_order": {"agree": 21, "disagree": 0}}, "r²SCAN against r²SCAN+rVV10": {"on_each_member's_sign": {"agree": 7, "disagree": 0}, "on_each_pair's_order": {"agree": 21, "disagree": 0}, "mean_difference": 0.571, "mean_absolute_difference_as_percent_of_the_mean_size": 0.4, "mean_absolute_difference_in_changes_between_members_as_percent_of_their_mean_size": 2.4}, "PBEsol against r²SCAN+rVV10": {"on_each_member's_sign": {"agree": 7, "disagree": 0}, "on_each_pair's_order": {"agree": 21, "disagree": 0}, "mean_difference": -27.3, "mean_absolute_difference_as_percent_of_the_mean_size": 9.0, "mean_absolute_difference_in_changes_between_members_as_percent_of_their_mean_size": 0.6}, "LDA against r²SCAN+rVV10": {"on_each_member's_sign": {"agree": 7, "disagree": 0}, "on_each_pair's_order": {"agree": 21, "disagree": 0}, "mean_difference": -16.1, "mean_absolute_difference_as_percent_of_the_mean_size": 5.3, "mean_absolute_difference_in_changes_between_members_as_percent_of_their_mean_size": 5.7}}}]}